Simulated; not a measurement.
{"formula": "CePdZn", "space_group": "P-62m", "property": "magnetic ground state among collinear orders", "method": {"name": "r²SCAN", "program": "dft", "known_error": "On compounds of Ce, Yb and the actinides in our tests, it told rightly whether a magnet has a net moment or is an antiferromagnet in 29 of 41, and gave moments to 30 of 43 that have no magnetic order."}, "notes": ["The moments are spins alone, and a site's is that within a sphere whose radius is about 0.4 of its atom's shortest bond.", "A real form can lie above another if it is made at high pressure or temperature. DFT can also misrank two forms, as r²SCAN puts rutile above anatase, and hcp Co above bcc.", "r²SCAN leaves the 4f electron of trivalent Ce at the Fermi level, which can make an insulator a metal. A partly filled 4f shell has several states in r²SCAN, and a calculation can end in one that is up to 0.1 eV per atom above the lowest.", "r²SCAN can give a metal moments that are too large, or that the real one lacks, and can choose the wrong order.", "The moment on Ce is the spin alone, without the orbital moment, which opposes the spin and is usually larger."], "caution": "Some of these results are doubtful; see the notes after them.", "structure": {"cell": {"a": 7.375, "c": 4.006}, "sites": [["Ce", "3f", 0.4124, 0, 0], ["Pd", "1a", 0, 0, 0], ["Pd", "2d", "1/3", "2/3", 0.5], ["Zn", "3g", 0.7641, 0, 0.5]], "relaxed_in": "r²SCAN", "starting_structure": "a calculated one from the Materials Project"}, "values": {"magnetic_order": "antiferromagnetic", "kind_of_order_is_decided_in_this_method": false, "net_moment_μB_per_formula_unit": 0.0, "site_moments_μB": {"Ce": [0.94, -0.94]}, "list_of_orders_from_another_structure_or_filling": [{"order": "the ground state's order (spins opposed in 1/3 of the Ce–Ce pairs at 3.85 Å, none at 3.98 Å and 2/3 at 5.23 Å)", "energy_meV_per_magnetic_atom": -61}, {"order": "spins opposed in 2/3 of the Ce–Ce pairs at 3.85 Å, all at 3.98 Å and 2/3 at 5.23 Å", "energy_meV_per_magnetic_atom": -61}, {"order": "spins opposed in 2/3 of the Ce–Ce pairs at 3.85 Å, all at 3.98 Å and none at 5.23 Å", "energy_meV_per_magnetic_atom": -59}, {"order": "spins opposed in 1/3 of the Ce–Ce pairs at 3.85 Å, all at 3.98 Å and 2/3 at 5.23 Å", "energy_meV_per_magnetic_atom": -56}, {"order": "parallel spins", "energy_meV_per_magnetic_atom": 0}]}, "ground_state": {"method": "r²SCAN", "program": "dft", "energy_above_hull_meV_per_atom": 14}, "notes_on_the_results": {"notes": ["By their coarse meshes of k-points, the list's energies can be several meV off.", "The crystal lies 14 meV per atom above another structure of this formula, one from the Materials Project in space group Pnma.", "The magnetic order is undecided, since the lowest states are too close to rank with confidence. One of them has a net moment of 1.1 μB per formula unit, and the values are for another. Spins are opposed in 1/3 of the Ce–Ce pairs at 3.85 Å and in none at 4.01 Å. The spins form (100) layers 1.1 to 2.6 Å apart, three up and three down.", "This is the lowest state found from ten collinear starts. The list's distances and energies, per Ce, are from rougher runs with fewer k-points, on the structure to which parallel spins first relaxed. With the two compared states relaxed and with the full k-points, this state lies 1.2 meV per Ce below parallel spins. The list leaves out further states, from −37 up.", "Parallel spins gain 63 meV per Ce in another structure, to which an opposed order led, and the comparison allows for that. Much of that gain may come from another filling of the f orbitals, and not from the atoms' moves.", "The list is from before parallel spins gained 63 meV per Ce, so its differences hold much of that gain, and aren't couplings of the spins."]}}